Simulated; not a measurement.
{"formula": "TeAt3", "space_group": "C2/m", "property": "refractive index and optical absorption", "method": {"name": "r²SCAN+rVV10 by independent particles, moved to HSE06's gap, without excitons, local fields, phonons or spin–orbit coupling", "program": "dft", "known_error": "In our tests on 54 crystals with direct gaps over 1.2 eV, it missed the refractive index measured below the gap by 3% on average, while Abbe numbers were about a quarter too high, and absorption near the edge was often only half the measured."}, "notes": ["Local fields would lower the index and the absorption most for light polarised perpendicular to its chains. If p, d or f levels of Te and At form a band edge, spin–orbit coupling mixes them, which can brighten a weak or forbidden transition, though not one that parity forbids, and can shrink the spread between polarisations.", "The onsets share the error of HSE06's gap. We have no test against measurement on compounds of Po or At, and in our tests on 56 of Tl, Pb or Bi, HSE06 without spin–orbit coupling missed the measured gap by 0.5 eV on average, and was usually too wide.", "Coordinates of k are in the reciprocal axes of the conventional cell.", "The remaining notes are on the crystal's structure and ground state.", "Nearly all the compounds of At from which the hull is built are copies of like elements' compounds, so a missing competing phase is likelier than usual.", "Spin–orbit coupling, left out unless a result names it, is strong in At. In our r²SCAN tests it raised four astatides' formation energies by 0.2 eV per At atom, lowered KAtF₄'s by as much, and narrowed the astatides' gaps by up to 0.9 eV.", "The ground state's two gaps alone don't show whether spin–orbit coupling has inverted the bands.", "Without spin–orbit coupling, a narrow gap in r²SCAN+rVV10 of a compound of Sb, Te, Hg or Tl can be too wide as well as too narrow.", "With spin–orbit coupling a gap in r²SCAN+rVV10 is usually too narrow, unless the bands are inverted, so it needn't be nearer the real one than the gap without."], "caution": "Some of these results are doubtful; see the notes after them.", "values": {"refractive_index_at_long_wavelengths": 3.24, "electronic_permittivity": 10.9, "refractive_index_at_589_nm": 5.72, "refractive_index_at_589_nm_by_polarisation": {"at 39° from a": 3.26, "at 29° from c": 5.04, "along b": 8.87}, "birefringence_at_long_wavelengths": 1.464, "birefringence_at_589_nm": 5.616, "abbe_number": null, "onset_of_direct_absorption_at_1_per_μm_eV": 1.7, "onset_above_band_gap_eV": 0.29, "onset_of_direct_absorption_at_10_per_μm_eV": 2.02, "direct_absorption_at_589_nm_per_μm": 34, "efficiency_of_an_ideal_solar_cell_0.5_μm_thick_by_direct_absorption_percent": 22.1}, "structure": {"cell": {"a": 16.142, "b": 10.073, "c": 4.632, "beta": 99.56}, "sites": [["Te", "4i", 0.0857, 0, 0.1295], ["At", "4i", 0.3111, 0, 0.4806], ["At", "8j", 0.1254, 0.2386, 0.8135]], "relaxed_in": "r²SCAN+rVV10", "starting_structure": "a guess, made by putting other elements into another crystal's structure, with its cell estimated from like compounds, by learned potentials and a fit to DFT's volumes"}, "ground_state": {"method": "r²SCAN+rVV10", "program": "dft", "energy_above_hull_meV_per_atom": 0, "magnetic_order": "none"}, "notes_on_the_results": {"notes": ["Every transition is moved up by 0.43 eV, which makes the least direct gap 1.70 eV, as in HSE06. The band gap in HSE06 is 1.41 eV, and without phonons nothing is absorbed between the two.", "The transition across r²SCAN+rVV10's least direct gap, at the zone-boundary point k = (1, 0, −0.5), is weak: its Kane energy 2|p|²/m is 0.49 eV, as a mean over polarisations. The first transition at that point whose mean Kane energy is 1 eV or more lies 0.54 eV higher.", "Some polarisation reaches 1 per μm at 1.70 eV, and at 1.92 eV all of them do, a spread of 0.23 eV. The first polarisation lies at 5° from a and the last along b, 90° apart.", "Up to 9 eV, the mean ε₂, smoothed by 0.1 eV, has peaks of 22 at 2.2 eV, 23 at 2.8 eV and 5.0 at 7.5 eV.", "Light of 589 nm lies above the direct gap, so the index there is the real part of a complex one, which we haven't tested and which can change fast with the wavelength. The mean index doesn't rise from 656 nm to 486, where it is 4.58 and 4.16, so it has no Abbe number.", "The mean indices, the absorption, its onsets and the efficiency are from n and k averaged over the three principal polarisations, whose permittivities are the eigenvalues of the complex tensor. The electronic permittivity is the mean of those eigenvalues in the static limit, and so needn't be the mean index squared. At 589 nm the three polarisations have indices of 3.26, 5.04 and 8.87, and coefficients 4πk/λ of 8.2, 33 and 60 per μm. The onsets that are given for single polarisations are for linear ones, which needn't be these. Where the polarisations differ much, a real film or powder can be far from their mean, depending on its grains' size and orientation.", "Sunlight (AM1.5G) offers 32.5 mA/cm² above the band gap of 1.41 eV, of which a film 500 nm thick on a mirror, with no reflection at its front, absorbs 21.8 by direct transitions. With only the radiative loss of a perfect absorber with that gap, a film's efficiency would be 22.1%.", "Spin–orbit coupling, which is left out, narrows the least direct gap by 0.43 eV, and may move the onsets by as much. A solar cell's efficiency could be far from this one.", "The remaining notes are on the crystal's structure and ground state.", "The crystal's relaxation began in space group Cm with 8 atoms in the primitive cell, and ended within 0.03 Å of the higher symmetry of space group C2/m."]}, "run_times": {"this_property": ["HSE06 single point with band energies (8 atoms, 45 k-points, bands at 8 k-points): 2.3 min on 16 vCPUs (Intel Xeon).", "r²SCAN+rVV10 single point with independent-particle optics, 2 runs (8 atoms, 45 k-points): 75 s (1 k-point for the optics, 16 empty bands) and 17 min (61 empty bands, k·p interpolation between the k-points) on 4 vCPUs (Intel Xeon).", "Together these used 1.9 vCPU-hours."]}}